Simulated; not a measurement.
{"formula": "CeFeBr6", "space_group": "P-31m", "property": "band gap", "method": {"name": "HSE06, without phonons or spin–orbit coupling", "program": "dft", "known_error": "In our tests on 44 magnetic insulators of 3d metals, HSE06 missed the measured gap, mostly an edge of absorption, by 0.7 eV on average, and was usually too wide."}, "notes": ["Whether the gap is direct is judged in the zone of the magnetic cell, which is twice as large as the crystal's primitive cell and folds its bands.", "The remaining notes are on the crystal's structure and ground state.", "r²SCAN leaves the 4f electron of trivalent Ce at the Fermi level, which can make an insulator a metal. A partly filled 4f shell has several states in r²SCAN, and a calculation can end in one that is up to 0.1 eV per atom above the lowest.", "r²SCAN+U+rVV10 can choose the wrong magnetic order, or give one to a crystal that really has none."], "caution": "The crystal's structure or ground state is in some doubt; see the notes after the results.", "structure": {"cell": {"a": 6.662, "c": 6.614}, "sites": [["Ce", "1a", 0, 0, 0], ["Fe", "1b", 0, 0, 0.5], ["Br", "6k", 0.322, 0, 0.2689]], "relaxed_in": "r²SCAN+U+rVV10 (U = 2.5 eV on Fe)", "starting_structure": "a calculated one from the Alexandria database"}, "values": {"band_gap_eV": 2.0, "gap_type": "indirect", "least_direct_gap_eV": 2.06, "sizes_of_the_largest_moments_within_atomic_spheres_μB": {"Fe": 3.67}}, "ground_state": {"method": "r²SCAN+U+rVV10", "program": "dft", "energy_above_hull_meV_per_atom": 43, "band_gap_eV": 1.19, "magnetic_order": "antiferromagnetic"}, "notes_on_the_results": {"notes": ["The remaining notes are on the crystal's structure and ground state.", "The crystal's relaxation began in space group C2/m with 8 atoms in the primitive cell, and ended within 0.03 Å of the higher symmetry of space group P-31m.", "Its Ce comes out tetravalent, with no moment, which is doubtful in a compound without N, O, F or Cl: in our tests Ce was trivalent in all 30 such compounds that had a gap and a measured structure, though most of their formulas ask for that. So the real crystal, if it exists, may have moments on Ce, and then a narrower gap or none, whatever the method's usual error."]}, "run_times": {"this_property": ["HSE06 single point with band energies (16 atoms, 18 k-points, bands at 8 k-points, spin-polarised): 13 min on 32 vCPUs (Intel Xeon)."]}}